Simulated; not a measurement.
{"film": "hydrogenated amorphous carbon (a-C:H) with 36% H", "guest": "Mg", "charge": "0", "method": "Plane-wave PAW DFT in our DFT code, at Γ, in fixed periodic cells with one added atom of the guest. Many starts were proposed by a learned potential, and r²SCAN found every structure here, with a cutoff of 330 eV, coarse grids and a held total spin. Energies are single points at those structures, with a free spin and the program's search for lower electronic states, in r²SCAN, r²SCAN+rVV10 and PBEsol at 570 eV, and in HSE06 and DD-PBE0 at 510 eV. (The cutoffs are smooth, and the program's warnings quote their upper ends, 10% higher.) Another method may prefer another site, spin or path than r²SCAN's. DD-PBE0 is PBE0 with 1/ε∞ of exact exchange, here 0.27. A full shell with a wide gap was tested for a magnetic state only in r²SCAN. There is no spin–orbit coupling, and no thermal or zero-point term. A cell's highest filled and lowest empty Kohn–Sham levels are given where they lie at the guest, shifted for its images, which can put them outside the gap.", "cells": "The film is modelled by 5 periodic cells, with no surface, which were chosen from 12 for a low energy and a wide gap. Each was built from chosen groups, with no dangling bond, by Wooten, Winer and Weaire's bond switching on our own rough springs, at a chosen 1.75 g/cm³, so its chemistry is assumed, and a deposited film has more defects. The learned potential PET-MAD-S 1.6 then relaxed each, with or without a brief anneal, and kept whichever of 20 or more local disturbances lowered it, and r²SCAN+rVV10 relaxed it to zero stress. This record uses 2 of them.", "check_against_measurements": "This film and charge haven't been checked. In the method's main check, which it missed, singly charged ions' barriers in SiO₂ and As₂Se₃ were about a quarter too low. Six looser comparisons were from 56% too low to 31% too high, and four disputed or doubtful measurements were missed by factors of 2 to 9.", "known_errors": "Cells' barriers scatter by a median 21% of their mean. A missed chain leaves a barrier too high, and a missed site too low. Searched twice as hard from another seed, 11 barriers under 2.8 eV moved by a mean of 7% (37% at worst). Higher ones are usually too high: 11 moved by a mean of 12% (39% at worst), mostly downwards. The RPA, at r²SCAN's structures, differed from 113 full shells' barriers by a mean of 4%, and VASP's r²SCAN from 14 barriers by 1%. In cells four times as large, 9 barriers at charge +1 moved by a mean of 1.4%, and 3 other saddles weren't found again. Real films have rarer and deeper traps, and other defects, than a few small cells do.", "film_alone": {"atoms_in_a_cell": {"C": 96, "H": 54}, "density_g_per_cm3": 1.75, "r²SCAN_permittivity_at_Γ_as_a_median_of_three_cells": {"static": 3.82, "optical": 3.73}, "gap_at_Γ_eV": {"r²SCAN": 2.42, "r²SCAN+rVV10": 2.41, "PBEsol": 2.22, "HSE06": 3.15, "DD-PBE0": 4.03}}, "definitions": "A cell's barrier is the highest top on the lowest chain of hops found that takes the guest from its lowest site to a site at least 10 Å away, and counts from the lowest site. The search, in r²SCAN, pulled the guest from the low sites in many directions, ran elastic bands between some of them, converged the saddles that mattered, and relaxed to both sides of each. The other methods were run only at the first site and r²SCAN's one or two highest tops, so they can miss their own highest. It's that atom's own barrier, with no field and no other defect. The charge is the whole cell's, and the barrier has no correction for its images. The film's strain energy is that of its atoms as they stand, with the guest taken away, over the untouched film. Its lasting change compares the last site with the first, each emptied and relaxed. Two of the film's atoms count as bonded up to 0.33 Å over their covalent radii's sum, unless both are Si, Ge, B or P and they share two or more N, O or C neighbours. A bond is listed as broken or made only if their distance also changes by over 0.5 Å, and a metal's contacts with metals, Si or Ge aren't listed.", "this_charge's_mean_energy_over_the_stablest_at_mid-gap_eV": {"r²SCAN": 0.0, "HSE06": 0.0}, "methods_spread_percent_of_r²SCAN's": 12, "methods_agree_on_the_cells'_order": true, "by_cell": {"cell 1": {"search": "5 paths that a learned potential proposed, 187 pulls (10 of them drawing together atoms of the film that had lost a bond) and 16 bands met 83 sites and 25 converged saddles, in 9,713 force calls, of which the last 3,781 gained little or nothing.", "r²SCAN": {"lowest_site": {"film's_bonds_changed": {"broken": {"C–H": 1}}, "neighbours_Å": "H 1.71, C 2.16, C 2.35, C 2.59", "guest's_Bader_charge_e": 1.63, "cell's_moment_μB": 0, "film's_strain_energy_eV": 3.16, "atoms_within_3.6_Å_of_the_guest_xyz": "H 1.42 -0.19 -0.94; C -1.77 -0.50 1.14; C -1.78 0.94 1.21; H -0.45 1.18 -2.02; H 0.33 -1.80 1.71; C 0.87 1.30 2.07; H -0.96 -1.40 -2.03; C -2.00 1.84 0.20; H 1.23 2.07 1.38; C -1.52 0.96 -2.13; C 1.55 0.18 2.37; H 0.95 -2.75 0.07; C -2.35 1.37 -1.16; C -1.54 -1.22 2.49; C -0.08 -1.69 2.73; C -3.15 -0.96 0.62; H 3.05 -1.38 0.45; H -3.24 -0.89 -0.46; C -1.72 1.57 2.56; C -0.23 1.55 3.08; C -0.97 -1.23 -3.11; H 0.05 -1.00 -3.35; H 1.62 -0.49 -3.11; C 0.81 -0.63 3.40"}, "highest_top": {"distance_from_the_lowest_site_Å": 4.3, "film's_bonds_changed_since_then": {"made": {"C–H": 1}}, "neighbours_Å": "H 2.27", "guest's_Bader_charge_e": 0.62, "cell's_moment_μB": 0, "film's_strain_energy_eV": 0.35}, "hops": [{"top_eV": 1.79, "neighbours_at_the_top_Å": "H 1.88, C 2.25, C 2.28, C 2.50", "next_site_eV": 1.37, "guest_moves_Å": 0.6, "film's_largest_move_Å": 3.3}, {"top_eV": 1.82, "neighbours_at_the_top_Å": "none (the nearest is H at 2.41)", "next_site_eV": 1.61, "neighbours_there_Å": "none (the nearest is H at 2.36)", "guest_moves_Å": 4.1, "film's_largest_move_Å": 0.4}, {"neighbours_at_the_top_Å": "H 2.27", "next_site_eV": 1.78, "neighbours_there_Å": "H 2.03, H 2.22, C 2.22", "guest_moves_Å": 5.3, "film's_largest_move_Å": 1.0, "lesser_sites_passed": 2}, {"top_eV": 1.99, "neighbours_at_the_top_Å": "H 1.89, H 2.13, C 2.17, H 2.27", "next_site_eV": 1.13, "neighbours_there_Å": "H 1.69, H 2.10, C 2.13, C 2.44", "guest_moves_Å": 1.2, "film's_largest_move_Å": 1.1}, {"top_eV": 1.46, "neighbours_at_the_top_Å": "H 1.71, H 2.06, H 2.13, H 2.16, C 2.19, H 2.28, C 2.35", "next_site_eV": 0.94, "guest_moves_Å": 3.4, "film's_largest_move_Å": 2.4}, {"top_eV": 1.34, "neighbours_at_the_top_Å": "H 1.69, H 1.93, H 2.12, C 2.30, C 2.45", "next_site_eV": 1.28, "neighbours_there_Å": "H 1.69, H 2.00, C 2.30, C 2.41", "guest_moves_Å": 2.0, "film's_largest_move_Å": 1.0}], "film's_bonds_changed_at_the_end": {"broken": {"C–H": 1}, "made": {"C–H": 1}}, "lasting_change_in_the_film_eV": 1.77}}, "cell 2": {"search": "14 paths that a learned potential proposed, 702 pulls (63 of them drawing together atoms of the film that had lost a bond) and 23 bands met 190 sites and 57 converged saddles, in 29,526 force calls, of which the last 7,387 gained little or nothing. It had gone on from a lower site that was found after it first ended.", "r²SCAN": {"lowest_site": {"film's_bonds_changed": {"broken": {"C–H": 1}, "made": {"C–H": 1}}, "neighbours_Å": "C 2.12, C 2.22, C 2.46, C 2.57, C 2.70", "guest's_Bader_charge_e": 1.62, "cell's_moment_μB": 0, "film's_strain_energy_eV": 1.66, "atoms_within_3.6_Å_of_the_guest_xyz": "C 0.65 1.53 -1.31; C -0.78 -0.71 1.95; C -2.02 -0.61 1.21; H 0.78 0.83 -2.15; C -1.89 1.26 -0.95; C -2.17 -1.38 0.07; C -1.20 -2.39 -0.36; C -0.22 -2.06 1.77; C -0.79 2.15 -1.53; C -2.34 0.20 -1.66; H -1.13 1.65 2.25; C -2.58 1.60 0.33; C -0.54 -2.96 0.82; H -0.82 3.09 -0.98; C -0.86 -2.79 -1.63; C -3.03 0.53 1.40; H 0.74 3.25 0.84; C -3.18 -0.89 -0.93; C -0.51 -0.36 3.38; H 1.71 2.28 1.95; C 1.78 2.59 -1.44; H 3.10 1.66 0.01"}, "highest_top": {"distance_from_the_lowest_site_Å": 6.0, "film's_bonds_changed_since_then": {"broken": {"C–H": 1}}, "neighbours_Å": "H 1.67, H 1.74, H 1.85, H 2.20", "guest's_Bader_charge_e": 1.64, "cell's_moment_μB": 0, "film's_strain_energy_eV": 3.61, "atoms_within_3.6_Å_of_the_guest_xyz": "H 1.23 1.06 0.39; H -1.67 0.41 0.24; H 0.80 -1.52 -0.68; H 0.86 -1.63 1.20; C -2.28 -0.46 -0.15; C 1.03 -2.12 0.24; H -0.89 1.63 -1.70; C -1.93 -1.93 0.39; H 2.72 -0.39 -0.33; C -2.35 -0.40 -1.68; H 1.15 2.01 -1.83; H 1.50 2.89 0.52; H -2.49 1.90 1.07; C -1.23 -3.08 -0.37; C 0.23 -3.36 0.00; C -1.09 2.69 -1.94; C 2.45 -2.51 -0.07; C -2.05 -1.58 -2.38; H -0.83 3.42 0.15; C -1.39 -2.74 -1.79; C 3.32 -1.30 -0.26; C -3.51 0.01 0.72"}, "hops": [{"top_eV": 1.74, "neighbours_at_the_top_Å": "H 1.78, C 2.27, C 2.34, C 2.35, C 2.37, C 2.39", "next_site_eV": 0.03, "neighbours_there_Å": "C 2.15, C 2.37, C 2.43, C 2.43, C 2.57", "guest_moves_Å": 1.4, "film's_largest_move_Å": 2.3}, {"top_eV": 2.54, "next_site_eV": 0.79, "neighbours_there_Å": "H 1.71, C 2.24, C 2.35, C 2.55", "guest_moves_Å": 0.7, "film's_largest_move_Å": 4.5}, {"top_eV": 1.17, "neighbours_at_the_top_Å": "H 1.70, C 2.19, H 2.25, C 2.26", "next_site_eV": 1.01, "neighbours_there_Å": "H 1.71, C 2.25, C 2.34, C 2.35, C 2.46, C 2.48", "guest_moves_Å": 3.5, "film's_largest_move_Å": 2.9, "lesser_sites_passed": 1}, {"top_eV": 3.23, "neighbours_at_the_top_Å": "H 1.67, H 1.74, H 1.85, H 2.20", "next_site_eV": 2.2, "neighbours_there_Å": "H 1.73, H 1.95, H 2.13, H 2.27, C 2.44, C 2.44", "guest_moves_Å": 5.3, "film's_largest_move_Å": 5.2}, {"top_eV": 2.62, "neighbours_at_the_top_Å": "H 1.72, H 2.27, C 2.36, C 2.42", "next_site_eV": 0.79, "neighbours_there_Å": "H 1.72, C 2.27, H 2.30, C 2.43, C 2.45", "guest_moves_Å": 3.6, "film's_largest_move_Å": 4.3, "lesser_sites_passed": 1}], "film's_bonds_changed_at_the_end": {"broken": {"C–H": 1}}, "lasting_change_in_the_film_eV": -1.41}}}, "doubts": ["Some of these results are doubtful; see the notes after them."], "notes_on_the_results": {"doubts": ["In cell 1 the guest leaves the film damaged, so a lower way probably exists, which may be a collective one.", "In cell 2 the guest leaves the film damaged, so a lower way probably exists, which may be a collective one."]}, "run_times": ["further relaxations at one charge, in r²SCAN at the searches' cutoff, in our DFT code, 2 runs (151 atoms): 929 to 1,757 s each on 8 vCPUs (AMD EPYC, Intel Xeon).", "a stretch of the search for hops, in r²SCAN at the searches' cutoff, in our DFT code, 6 runs (151 atoms): 1,495 to 7,864 s each on 16 vCPUs (AMD EPYC 9755, Intel Xeon, Intel Xeon 6975P-C, Intel Xeon Platinum 8488C).", "searches for saddles and their ends with a learned potential, and not DFT, 6 runs (151 atoms): 311 to 621 s each on one shared H100.", "saddles from proposed paths, in r²SCAN at the searches' cutoff, in our DFT code, 2 runs (151 atoms): 1,267 to 1,675 s each on 8 vCPUs (AMD EPYC, Intel Xeon).", "single points in r²SCAN, with the search for lower states, in our DFT code, 9 runs (150 to 151 atoms): 141 to 583 s each on 8 vCPUs (AMD EPYC, AMD EPYC 9755, Intel Xeon).", "single points in r²SCAN, then r²SCAN+rVV10, then PBEsol, with the search for lower states, in our DFT code, 4 runs (151 atoms): 94 to 255 s each on 8 vCPUs (AMD EPYC 9755, Intel Xeon).", "single points in HSE06, then DD-PBE0, with the search for lower states, in our DFT code, 4 runs (151 atoms): 14 to 50 s each on one H100.", "relaxations of the film with the guest taken out, in r²SCAN at the searches' cutoff, in our DFT code, 3 runs (150 atoms): 139 to 314 s each on 4 vCPUs (AMD EPYC, AMD EPYC 9755).", "bands that could complete a lower chain, in r²SCAN at the searches' cutoff, in our DFT code (151 atoms): 36 s on one H100.", "a stretch of the search for hops, in r²SCAN at the searches' cutoff, in our DFT code, 2 runs (151 atoms): 330 to 836 s each on one H100.", "saddles from proposed paths, in r²SCAN at the searches' cutoff, in our DFT code (151 atoms): 120 s on one H100."]}